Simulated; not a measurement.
{"property": "adsorption energy", "adsorbate": "BCl3", "adsorbate_name": "boron trichloride", "adsorbate_formula": "BCl3", "surface": "bare Ta(110)", "series": ["Adsorption of chlorinating gases on bare Ta(110), changing the gas", "Adsorption of BCl3 on the close-packed faces of bare metals, changing the metal"], "definition": "The energy of the slab with one adsorbate, less those of the relaxed clean slab and the free adsorbate, so that a negative one means binding. It has no zero-point, thermal or spin–orbit term.", "method": "Plane-wave PAW DFT, with a dipole correction and Gaussian smearing of 0.2 eV, extrapolated to none. r²SCAN+rVV10 relaxed the slabs at a cutoff of 570 eV with a shifted 3×3 mesh. rev-vdW-DF2 and vdW-DF2 each relaxed the lowest structure and its references again, with no search of its own (so a looser form may be lower in it) and with the slab scaled to its own lattice, at 510 eV (570 for vdW-DF2). The free adsorbate is in a box, at Γ with 0.01 eV of smearing. The DFT code's cutoffs are the middle of a smooth edge, and its single points have its search for lower electronic states. The slab's runs have no spin.", "slab": "The slab was cut from the bulk crystal, with 4 atomic layers. The lowest 2 are held at the bulk's places. Its cell has 64 Ta, and one adsorbate on one side, which is 0.81 per nm².", "search": "The learned potential PET-MAD with D3 and another learned potential proposed poses from 208 starts and 48 further moves. DFT took a few steps in 11 trials, and went on to relax 5. The search was for the whole molecule, and didn't look for its reactions, whose products may lie much lower. Starts were put in contact, so a barrier may lie between the gas and a structure here.", "known_errors": "Against 16 measured energies of NH₃ and small organic molecules on Cu, Ag, Au and Pt, r²SCAN+rVV10 failed our check. It missed them by 0.22 eV on average (31% of their mean), always binding too strongly, and changes between like cases by 0.22 eV (42%). The other methods' errors in the energies were 11% in rev-vdW-DF2, 34% in vdW-DF2 and 55% in RPBE (4 cases). None of those adsorbates had B or Cl. Against the RPA on its own structures, on Cu, Ru, Mo and TiN, r²SCAN+rVV10 bound molecules more strongly by 0.42 eV on average (44%, in 38 cases), and atoms and radicals by 0.45 eV (12%, in 17). rev-vdW-DF2 did so by 21% and 13%. In 70 random cases, two searches that were at least as thorough as this one differed by over 0.05 eV in five (by up to 1.2 eV, or about 50%), and in a sixth only one of them found a minimum with the molecule whole. So a lower structure is missed in a few per cent or more. In 25 cases, 1.3 to 2 times the area moved the energy by 0.02 eV on average (1%), and 0.19 at most. On ten metallic faces two more held layers moved CO's and O's energies by 0.06 eV on average (2%), and by 0.13 at most.", "adsorption_energy_eV": {"r²SCAN+rVV10": -2.56, "rev-vdW-DF2": -2.18, "vdW-DF2": -1.31}, "agreement": "The 3 functionals agree on the sign. They span 1.25 eV, or 49% of r²SCAN+rVV10's value.", "lower_product_from_another_start": {"about": "So in r²SCAN+rVV10 the whole adsorbate is at best metastable. The barrier to this wasn't calculated and may be high, and other products may lie lower.", "binding": "It is split into BCl (bonded to the surface's Ta) and 2 × Cl (bonded to the surface's Ta). Within the adsorbate 2 B–Cl bonds opened.", "energy_from_the_same_zero_eV": {"r²SCAN+rVV10": -5.56, "rev-vdW-DF2": -4.85, "vdW-DF2": -4.0}}, "log10_of_the_desorption_rate_per_s": {"about": "Only an estimate, which takes the binding energy for the barrier. Its prefactor of 1e16 per second is assumed, and could be off by two or three powers of ten. Each 0.1 eV of error in the energy is about another, and r²SCAN+rVV10 mostly binds too strongly, so the true rate is probably higher, and may lie outside the range. A reaction may come first.", "150 °C": {"r²SCAN+rVV10": -14, "range_over_the_functionals": [-14, 0]}, "300 °C": {"r²SCAN+rVV10": -7, "range_over_the_functionals": [-7, 4]}}, "in_r²SCAN+rVV10": {"geometry": {"about": "A bond here is a distance within 0.4 Å of the sum of two covalent radii, or 0.3 Å with H.", "binding": "3 of its Cl are each bonded to 1 Ta of the surface; its B is bonded to 3 Ta of the surface.", "bonds_to_the_surface": {"adsorbate Cl (which had bonds to 1 B) to surface Ta": {"ang": [2.53, 2.53, 2.59], "bond_index_ICOBI": [0.38, 0.37, 0.31]}, "adsorbate B (which had bonds to 3 Cl) to surface Ta": {"ang": [2.43, 2.6, 2.6], "bond_index_ICOBI": [0.37, 0.27, 0.27]}}, "height_of_its_lowest_B_over_the_outermost_Ta_ang": 2.02, "its_most_changed_bonds_free_and_adsorbed_ang": {"B–Cl": [[1.739, 1.9], [1.739, 1.895], [1.739, 1.894]]}, "angles_free_and_adsorbed_deg": {"at its bonded B": [[120.0, 120.0, 120.0], [107.9, 108.0, 108.0]]}, "largest_move_in_the_slab_but_for_H_ang": {"Ta": 0.23}, "shortest_distance_to_its_periodic_images_ang": 8.36}, "parts_of_the_energy_eV": {"straining_the_slab": 0.42, "straining_the_adsorbate": 2.06, "joining_the_two_in_those_shapes": -5.04}, "rVV10's_term_within_the_whole_eV": -0.46, "bader_charges_e": {"net_on_the_adsorbate's_atoms": -1.15, "at_its_closest_bonds_before_and_after": {"adsorbate Cl (which had bonds to 1 B)": [-0.71, -0.69], "adsorbate B (which had bonds to 3 Cl)": [2.12, 0.92], "surface Ta": [-0.13, 0.28]}}, "dipole_of_the_free_adsorbate_debye": 0.0, "work_function_clean_and_covered_eV": [4.98, 4.49], "d_band_centre_of_the_clean_site_from_the_fermi_level_eV": {"Ta": 1.24}, "vibrations": {"about": "Harmonic and unscaled. The slab is fixed but for atoms bonded to the adsorbate (unless 6.5 or more times as heavy as their partner), so some modes are partly the slab's. The zero-point change is with all of it fixed. The adsorbed list has only modes with over 12% of their kinetic energy on the adsorbate. Modes against the surface are rough, and those under 100 cm⁻¹ aren't listed.", "free_per_cm": [956, 953, 471, 455, 254, 254], "adsorbed_per_cm": [565, 554, 504, 316, 229, 206, 206, 202, 185, 137, 115], "change_of_zero_point_energy_on_adsorption_eV": -0.01}, "structure": {"about": "In Å, from the slab's nearest atom, with z along the outward normal.", "cell_ang": [[11.41, 0.0, 0.0], [-3.803, 10.757, 0.0], [0.0, 0.0, 28.0]], "adsorbate": ["B 1.18 -0.83 1.95", "Cl -0.29 0.21 2.56", "Cl 1.00 -2.58 2.67", "Cl 2.77 -0.08 2.66"], "nearest_atoms_of_the_slab": ["Ta 0.00 0.00 0.00", "Ta 2.83 0.04 0.14", "Ta 0.90 -2.68 0.14", "Ta -1.03 2.76 -0.08", "Ta -2.94 0.05 -0.08", "Ta 3.81 -2.69 -0.14", "Ta -1.92 -2.69 -0.13", "Ta 5.70 0.01 -0.11", "Ta 1.89 2.70 -0.13", "Ta 1.89 -5.38 -0.11"]}}, "as_the_other_functionals_relaxed_it": {"rev-vdW-DF2": {"lattice_longer_by_percent": 0.2, "bond_from_its_Cl_to_Ta_ang": 2.55}, "vdW-DF2": {"lattice_longer_by_percent": 2.7, "bond_from_its_Cl_to_Ta_ang": 2.64}}, "orbital_levels_from_the_vacuum_eV": {"about": "An empty level within 1.2 eV of the vacuum is left out.", "r²SCAN+rVV10": {"free_adsorbate": {"highest_filled": -8.0, "lowest_empty": -2.4}}}, "runs_below": "They are those on the slab with its adsorbate, and any that ran out of memory. The references' had like inputs, and are left out with their warnings. The first steps were stopped after six on purpose, which the DFT code can call a failure.", "run_times": ["relaxations with a learned potential, and not DFT (68 atoms): 19 s on one shared H100.", "search for poses with the learned potential PET-MAD-S 1.6.0 and D3 (68 atoms): 583 s on 16 vCPUs (AMD EPYC).", "run in the DFT code that needed more memory, 16 runs: 112 to 841 s each on 8 vCPUs (AMD EPYC).", "r²SCAN+rVV10 first steps from several poses in the DFT code, 4 runs (68 atoms): 492 to 2,343 s each on 16 vCPUs (AMD EPYC).", "r²SCAN+rVV10 relaxation, 4 runs (68 atoms): 208 to 937 s each on 16 vCPUs (AMD EPYC).", "r²SCAN+rVV10 forces at displaced structures, for vibrations, in the DFT code (68 atoms): 8,792 s on 16 vCPUs (AMD EPYC).", "r²SCAN+rVV10 single point, 2 runs (68 atoms): 500 to 517 s each on 16 vCPUs (AMD EPYC).", "rev-vdW-DF2 relaxation, 2 runs (68 atoms): 236 to 241 s each on 16 vCPUs (AMD EPYC).", "rev-vdW-DF2 single point, 2 runs (68 atoms): 87 to 162 s each on 16 vCPUs (AMD EPYC).", "vdW-DF2 relaxation, 2 runs (68 atoms): 461 to 859 s each on 16 vCPUs (AMD EPYC).", "vdW-DF2 single point, 2 runs (68 atoms): 132 to 376 s each on 16 vCPUs (AMD EPYC, Intel Xeon)."]}